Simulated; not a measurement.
{"formula": "SrMg3Pd2", "space_group": "P6/mmm", "property": "plasma frequency and Fermi velocity", "method": {"name": "r²SCAN", "program": "The DFT code and BoltzTraP2 26.3.1", "known_error": "In our tests on 28 metals, its plasma frequencies missed the measured ones by 13% in the median and were mostly too high, most of all in the magnets Fe and FeSn, at 1.7 and 2.6 times the measured."}, "notes": ["BoltzTraP2 interpolated the bands from 324 irreducible k-points. The sums over the Fermi surface are at 300 K, without spin–orbit coupling. The plasma frequency is Drude's, unscreened. All electrons are taken to have one mean free path λ, which isn't calculated. Correlations that make electrons heavier are left out.", "These are the figures of the magnetic order that is given, and can change much with that order."], "caution": "The crystal's structure or ground state is in some doubt; see the notes after the results.", "values": {"plasma_frequency_eV": 5.45, "rms_fermi_velocity_1e5_m_per_s": 7.87, "resistivity_times_mean_free_path_1e-16_ohm_m2": 13.9, "lowest_plasma_frequency_eV": 4.68, "highest_plasma_frequency_eV": 6.73, "resistivity_times_mean_free_path_along_best_axis_1e-16_ohm_m2": 10.3, "resistivity_times_mean_free_path_along_worst_axis_1e-16_ohm_m2": 17.0, "spin_polarisation_of_current_percent": 3}, "structure": {"cell": {"a": 6.007, "c": 4.222}, "sites": [["Sr", "1a", 0, 0, 0], ["Mg", "3g", 0.5, 0, 0.5], ["Pd", "2c", "1/3", "2/3", 0]], "relaxed_in": "r²SCAN", "starting_structure": "a calculated one from the Alexandria database"}, "ground_state": {"method": "r²SCAN", "program": "dft", "energy_above_hull_meV_per_atom": 40, "magnetic_order": "ferromagnetic", "kind_of_order_is_decided_in_this_method": false}, "notes_on_the_results": {"notes": ["The plasma frequency is 4.68 eV in the ab plane and 6.73 along c, with a root mean square of 5.45.", "The resistivity times λ is 17.0 × 10⁻¹⁶ Ω m² in the ab plane and 10.3 along c, with a harmonic mean of 13.9.", "The mean plasma frequency is 3.91 eV for the majority spin and 3.79 eV for the minority spin, which add in squares. In these sums the two spins have 0.21 and 0.19 states per eV and atom, with root-mean-square velocities of 7.84 and 7.91 × 10⁵ m/s. With one relaxation time, the current's spin polarisation is 3%, in favour of the majority spin.", "The remaining notes are on the crystal's structure and ground state.", "Another structure of this formula, one from Alexandria in space group P6/mmm too but with its atoms arranged differently, lies 30 meV per atom below the crystal.", "The magnetic order is undecided, since no order with opposed spins was tried. DFT often gives a metal weak moments that the real one lacks, so this one's may not be real."]}, "run_times": {"this_property": ["r²SCAN single point with band energies (6 atoms, 768 k-points, bands at 60 k-points, spin-polarised): 39 s on 4 vCPUs (Intel Xeon).", "r²SCAN single point with band energies, 4 runs (6 atoms, 768 k-points, spin-polarised): from 8 s (bands at 324 k-points) to 11 s (bands at 320 k-points) on 16 vCPUs, summing to 38 s.", "BoltzTraP2, band interpolation and Boltzmann transport, 3 runs (6 atoms): from 18 s (9 bands, 324 irreducible k-points) to 19 s (10 bands, 144 irreducible k-points) on 4 vCPUs (AMD EPYC), summing to 56 s.", "Together these used 16 vCPU-minutes."]}}